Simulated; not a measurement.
{"formula": "CaAuZn11", "space_group": "C2/m", "property": "optical response and colour of a metal", "method": {"name": "r²SCAN", "program": "dft", "known_error": "In our tests on 21 metals, its reflectance near 633 nm missed the measured one by 4 percentage points in the median, but by 19 to 28 in copper, TiN and AuAl₂, and in an earlier test by 38 in VN."}, "notes": ["The spectrum is that of independent particles, without local fields or spin–orbit coupling. The free electrons' damping isn't calculated, but taken as 0.1 eV. The transitions between bands are smeared by 0.1 eV, and their lifetimes, which would smooth peaks and dips, are left out.", "A reflectance is a flat surface's at normal incidence, and the colour is that of its mirror reflection in daylight. They and ε are means over polarisations. The film is free-standing and has that mean ε, and the sunlight is AM1.5G. The sphere is far smaller than the wavelength, and a value for a range is a mean over photon energy.", "The lowest plasmon is taken as the first energy at which ε₁ rises through zero with an ε₂ under 2, or under 5 if that zero is sharp. The strongest peak of energy loss can lie far higher. Over 8 eV ε₁ often grazes zero, so the plasmon can be many eV wide, and another zero could have counted. Its energy hasn't been tested against measurement."], "values": {"unscreened_plasma_energy_of_free_electrons_eV": 6.1, "least_unscreened_plasma_energy_over_polarisations_eV": 5.42, "polarisation_of_plasmon_and_onset": "in the direction in which the crystal conducts best", "lowest_plasmon_eV": 11.61, "interband_onset_eV": null, "reflectance_percent": {"450 nm": 71, "550 nm": 71, "633 nm": 72, "650 nm": 72}, "permittivity_at_633_nm": {"ε1": -16, "ε2": 25}, "interband_ε2": {"0.5 eV": 132, "0.75 eV": 73, "1 eV": 49, "1.25 eV": 33, "1.5 eV": 28, "2 eV": 24, "3 eV": 12, "5 eV": 3.9}, "plasmonic_quality_−ε1/ε2_at_633_nm": 0.65, "colour_CIELAB": {"L*": 88, "a*": 0, "b*": 0, "C*": 0}, "sunlight_absorbed_by_an_opaque_piece_percent": 24, "daylight_through_a_10_nm_film_percent": 17, "width_of_hyperbolic_range_eV": 0.0, "absorption_of_a_small_sphere_in_water_um2_per_um3": {"400 to 700 nm": 11, "700 to 1350 nm": 2.8}, "mean_interband_ε2_from_800_to_2500_nm": 56}, "structure": {"cell": {"a": 5.179, "b": 12.649, "c": 6.756, "beta": 112.3}, "sites": [["Ca", "2a", 0, 0, 0], ["Au", "2c", 0, 0, 0.5], ["Zn", "2d", 0, 0.5, 0.5], ["Zn", "4e", 0.25, 0.25, 0], ["Zn", "8j", 0.103, 0.3873, 0.2175], ["Zn", "8j", 0.1864, 0.1788, 0.3542]], "relaxed_in": "r²SCAN", "starting_structure": "a calculated one from the Alexandria database"}, "ground_state": {"method": "r²SCAN", "program": "dft", "energy_above_hull_meV_per_atom": 52, "magnetic_order": "none"}, "notes_on_the_results": {"notes": ["The free electrons' plasma energy is 6.10 eV (6.9 at 5° from a, 5.9 nearly perpendicular to the ab plane and 5.4 along b). The plasmon is given for light polarised in the direction in which the crystal conducts best. With the transitions between bands, the lowest plasmon lies at 11.61 eV, where that polarisation's ε₁ rises through zero and ε₂, with the free electrons' part, is 0.94.", "For light polarised in the direction in which the crystal conducts best, the ε₂ of the transitions between bands is already over 1 at 0.3 eV, the lowest energy that is looked at, so no onset is given. A clear window, in which it stays under 1 just above the plasmon, is looked for only where the plasmon lies under 5 eV.", "At 633 nm, depending on the polarisation, the reflectance runs from 70 to 74%, a contrast of 4 points.", "The absorption of a small sphere of it in water has no strong, clear peak between 0.5 and 5 eV, but rises to 113 μm² per μm³ by 5 eV. The sphere's plasmon needs ε₁ near −3.5 and a small ε₂."]}, "run_times": {"this_property": ["r²SCAN single point with independent-particle optics (13 atoms, 375 k-points, 151 bands, k·p interpolation between the k-points): 61 s on 16 vCPUs (AMD EPYC)."]}}